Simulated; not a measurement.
{"formula": "Y3Sc2Al3O12", "space_group": "Ia-3d", "property": "an insulator's band gap by Slater's half-occupation idea, a semilocal stand-in for GW", "method": {"name": "the DFT-1/2 method, starting from the crystal as relaxed in r²SCAN", "program": "VASP 6.6.1; Quantum ESPRESSO 7.5 for the free atoms' tabulated potentials", "run_in": "PBEsol-1/2", "in_general": "Ferreira, Marques and Teles's method (2008) adds to PBEsol the change in an atom's potential on losing half an electron, cut off to give the widest gap. It is self-consistent, without spin–orbit coupling. Against Tran and Blaha's measured gaps (2017), ours average 0.3 eV too wide for 32 semiconductors (at worst 1.0), and too narrow for five wide-gap oxides (0.5), seven wide-gap halides (1.0), and copper(I) oxide and halides (0.9). Quantum ESPRESSO's atomic code gives that change in the potential, and VASP the levels. Our own scripts trim the change, add it to the PAW data, choose the shells and radii, and find the band edges.", "caveats": ["Its base functional and its rule for d shells were kept here partly because the alternatives overshot measured gaps further, and this crystal may have been among those compared."]}, "structure": {"cell": {"a": 12.333}, "sites": [["Y", "24c", 0.125, 0, 0.25], ["Sc", "16a", 0, 0, 0], ["Al", "24d", 0.375, 0, 0.25], ["O", "96h", 0.0315, 0.0568, 0.6568]], "relaxed_in": "r²SCAN", "starting_structure": "a calculated one from the Materials Project"}, "values": {"band_gap_in_PBEsol-1/2_in_eV": 7.01, "excess_of_the_least_direct_gap_over_the_band_gap_in_PBEsol-1/2_in_eV": 0}, "notes_on_the_results": {"notes": ["Band gap in PBEsol-1/2, by VASP, on the structure that r²SCAN gave: 7.01 eV, direct, at Γ.", "In plain PBEsol, the valence top's projection on the atoms' orbitals is 97% O p. Half an electron was taken from O 2p.", "The radius was scanned on a coarser k-mesh, where plain PBEsol gives a gap of 4.29 eV. With O 2p's potential cut off at 1.24, 1.45 and 1.70 Å, the gap is 6.58, 6.97 and 6.88 eV, so 1.52 Å was taken, at the peak of a curve through those.", "With the correction, the projection is 98% O p at the valence top, and 42% Y d, 27% Sc d and 12% Al s at the conduction bottom.", "Band gap in r²SCAN itself, by our DFT code in the ground state: 4.96 eV, direct, at Γ."]}, "run_times": {"this_calculation": ["VASP, PBEsol-1/2 ground state and band-edge search, with the coarser runs that choose the correction (80 atoms, 3×3×3 k-mesh): 75 min on 16 vCPUs (Intel Xeon)."]}}